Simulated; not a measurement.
{"formula": "GdV0.75Ti0.25O3", "space_group": "Pnma", "property": "random alloy", "of": {"alloy": "GdV1-xTixO3", "x": 0.25}, "method": {"name": "r²SCAN+U (U = 1 eV on V and 1.4 eV on Ti) on a special quasirandom cell of 80 atoms, at 0 K and without the entropy of mixing; the gap is HSE06's without spin–orbit coupling, from that cell's highest filled level to its lowest empty one", "program": "The DFT code, and icet 4.0 for the arrangement", "known_error": "In our tests on seven magnetic oxides of Ti or V, HSE06's gap was 0.9 to 2.2 eV wider than the measured one."}, "notes": ["The gap is that of one small arrangement, whose outermost levels may lie on a few atoms, so it can differ in a larger cell.", "In our tests two codes' mixing energies differed by up to 1.3 meV per atom, which here would be 0.03 eV in the interaction parameter.", "HSE06 can hold up the moments of an open d shell, and open a false gap in a compound that is really a metal, or make a real gap far too wide.", "r²SCAN+U can choose the wrong magnetic order for an end member, or give one to a crystal that really has none.", "The cell holds only 4 Ti atoms, so it is a rough stand-in for a random alloy.", "The distances are means over each shared site's 6 nearest atoms.", "The formation energy is relative to ferromagnetic hcp Gd, V's fitted energy, Ti's fitted energy and O₂'s fitted energy."], "caution": "Some of these results are doubtful; see the notes after them.", "values": {"band_gap_eV": 1.25, "mixing_energy_meV_per_atom": -9.5, "interaction_parameter_eV_per_shared_site": -0.254, "formation_energy_eV_per_atom": -3.322, "net_spin_moment_μB_per_atom": 1.05, "mean_sizes_of_spin_moments_in_atomic_spheres_μB": {"Gd": 6.83, "V": 1.69, "Ti": 0.1}, "density_g_per_cm3": 7.31, "volume_Å3_per_atom": 11.6, "volume_above_vegards_law_percent": -0.1, "mean_nearest_neighbour_distances_Å": {"V–O": 2.04, "Ti–O": 1.97}}, "structure": {"cell": {"a": 5.669, "b": 7.647, "c": 5.352}, "sites": [["Gd", "4c", 0.0665, 0.25, 0.4825], [{"V": 0.75, "Ti": 0.25}, "4a", 0, 0, 0], ["O", "4c", 0.464, 0.25, 0.6055], ["O", "8d", 0.1975, 0.5539, 0.693]], "relaxed_in": "r²SCAN+U", "starting_structure": "one between the relaxed GdVO3 and GdTiO3, both begun in the structure of GdVO3, which is a calculated one from the Materials Project"}, "ground_state": {"method": "r²SCAN+U", "program": "dft", "energy_above_hull_meV_per_atom": 0}, "notes_on_the_results": {"notes": ["The cell's spins were started in the ferrimagnetic order that was found for GdVO3, but any on Ti as they lie in GdTiO3, with its ions' orbitals filled as in the end members. No other start was tried, so a lower state may exist, and a real alloy's spins may be disordered. The mixing energy is taken from each end member's own lowest state, which for GdTiO3 is ferrimagnetic.", "Of its spins, 12 of the 12 on V ended against the net moment, and none had turned over.", "The structure is the supercell's average, in GdVO3's symmetry, and the atoms lie up to 0.11 Å from its sites. A learned potential took the relaxation's first steps, and DFT finished it.", "The lowest calculated mixture of competing phases rests on the fitted energy of V, with which that metal's compounds are usually off by 0.1 eV for each of its atoms, and seldom by over 0.3. Alloys and other metal-rich compounds of V are left out in r²SCAN+U, and one of them might lower the mixture."]}, "run_times": {"this_property": ["r²SCAN+U single point, 12 runs (20 atoms, spin-polarised): from 8 s (24 k-points, light settings) to 2.1 min (180 k-points) on 4 vCPUs, summing to 13 min.", "r²SCAN+U single point, 33 runs (spin-polarised, light settings): from 15 s to 1.8 min (both of those: 20 atoms, 90 k-points) on 16 vCPUs, summing to 22 min.", "r²SCAN+U search for the lowest filling of the orbitals, 4 runs (20 atoms, 18 k-points, spin-polarised, light settings): 24 s to 13 min each on 4 vCPUs, summing to 16 min.", "r²SCAN+U relaxation, 2 runs (20 atoms, spin-polarised): 80 s (36 k-points, 9 steps) and 5.1 min (180 k-points, 5 steps) on 4 vCPUs (Intel Xeon).", "r²SCAN+U relaxation (20 atoms, 90 k-points, spin-polarised, 4 steps): 23 s on 16 vCPUs (AMD EPYC).", "r²SCAN+U single point with band energies (20 atoms, 180 k-points, bands at 117 k-points, spin-polarised): 4 s on one H100 GPU.", "r²SCAN+U single point with band energies (20 atoms, 180 k-points, bands at 42 k-points, spin-polarised): 88 s on 4 vCPUs (Intel Xeon Platinum 8488C).", "The learned potential PET-OMat, first guess at the structure, which DFT may not use (20 atoms): 10 s on 4 vCPUs (AMD EPYC).", "r²SCAN+U single point, 26 runs (20 atoms, spin-polarised): from 12 s (24 k-points, light settings) to 37 s (36 k-points, light settings) on 4 vCPUs (AMD EPYC), summing to 11 min.", "r²SCAN+U single point, 20 runs (spin-polarised): from 6 s (20 atoms, 36 k-points, light settings) to 12 min (80 atoms, 48 k-points) on 16 vCPUs (AMD EPYC), summing to 16 min.", "r²SCAN+U relaxation, 3 runs (spin-polarised): from 17 s (20 atoms, 36 k-points, 5 steps) to 8.4 min (80 atoms, 3×3×3 k-mesh, 4 steps) on 16 vCPUs (AMD EPYC), summing to 9.2 min.", "r²SCAN+U single point with band energies, 6 runs (spin-polarised): from 18 s (20 atoms, 180 k-points, bands at 14 k-points) to 20 min (80 atoms, 48 k-points, bands at 61 k-points) on 16 vCPUs (AMD EPYC), summing to 51 min.", "The learned potential PET-OMat, relaxations of the shaken end members, with the choice of their supercell (80 atoms): 36 s on 4 vCPUs (AMD EPYC).", "icet and the learned potential PET-OMat, search for a special quasirandom structure, and its relaxation to start DFT from (80 atoms): 38 s on 4 vCPUs (AMD EPYC).", "r²SCAN+U relaxation, unconverged (80 atoms, 3×3×3 k-mesh, spin-polarised, 6 steps): 15 min on 16 vCPUs (AMD EPYC).", "HSE06 single point with band energies (80 atoms, 8 k-points, bands at 2 k-points, spin-polarised): 7.6 min on 32 vCPUs (AMD EPYC).", "Together these used 38 vCPU-hours and 4 s of an H100.", "Its runs, timed or not, include those on its pure end members."]}}